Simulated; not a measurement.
{"formula": "TlBr", "space_group": "Pm-3m", "property": "the optical frequencies, with the atoms that move in each", "method": {"name": "lattice dynamics at Γ, starting from the crystal as relaxed in r²SCAN+D3", "program": "our DFT code", "run_in": "r²SCAN+D3", "as_run": ["Our DFT code calculated the vibrations at Γ by perturbation theory in r²SCAN+D3, for the relaxed crystal."], "in_general": "The harmonic frequencies at the zone centre of the primitive cell are calculated in the ground state's own method and magnetic order, for a metal or an insulator. They leave out the longitudinal shift, anharmonicity and the rest of the zone, so they can't show that a crystal is stable. Against 15 or more crystals' measurements, r²SCAN's and HSE06's highest frequency was typically 2 or 3% off, more if soft. Our DFT code gives the force constants, or VASP the forces on displaced atoms, from which our own scripts take them. The scripts impose the crystal's symmetry and the acoustic sum rule, and find the modes."}, "notes": ["Our DFT code calculated the vibrations at Γ by perturbation theory in r²SCAN+D3, for the relaxed crystal."], "values": {"lowest_optical_vibration_at_Γ_in_cm⁻¹": 41, "highest_vibration_at_Γ_without_the_longitudinal_shift_in_cm⁻¹": 41}, "structure": {"cell": {"a": 3.962}, "sites": [["Tl", "1a", 0, 0, 0], ["Br", "1b", 0.5, 0.5, 0.5]], "relaxed_in": "r²SCAN+D3", "starting_structure": "a measured one from the Crystallography Open Database"}, "notes_on_the_results": {"notes": ["Optical vibrations at Γ in cm⁻¹: 41 (×3). Its kinetic energy is 72% Br and 28% Tl. In a polar crystal these are the transverse frequencies.", "Each element's frequency in cm⁻¹, if one of its atoms moved in every primitive cell, all in step, with the other atoms held, as a root mean square over sites and directions: Tl 22 and Br 34. That leaves out the forces between an atom and its own copies, the nearest 4.0 Å away, so an atom that moved alone could be far faster. The root mean square of all the frequencies at Γ, with the three acoustic ones as zero, is 29 cm⁻¹."]}, "run_times": {"this_calculation": ["Our DFT code, r²SCAN+D3 DFPT Γ-point phonons with their ground state (2 atoms, 256 k-points): 5 s on 4 vCPUs (Intel Xeon)."]}}